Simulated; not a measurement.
{"material": "amorphous SiO₂/largely crystalline HfO₂ with an oxide layer of 75% Ge and 25% Pa", "family": "dipole layers between amorphous silica and largely crystalline hafnia", "design": {"dopant": "Pa", "codopant": "Ge", "share": 75}, "added_cations_1e14_per_cm2": {"Ge": 5.44, "Pa": 1.81}, "method": "Learned potentials made this structure. NEP89 quenched the two films, and PET-MAD relaxed them, and then, with every mass set to 25 u, melted the middle of the stack at 5000 K, held it at 3200 K for 4.5 ps, cooled it to 1400 K in 9 ps and then to 100 K, and relaxed it. r²SCAN at 500 eV (PAW, Γ point, dipole correction) then relaxed it for up to 12 steps, towards 0.12 eV/Å. Atoms tagged 0 stayed where the potentials put them, and those tagged 2 moved as one body. The undoped stacks' and crystalline oxides' values were calculated beforehand in the DFT code, with the same PAW files. A threshold shift is the vacuum step of a blank, which is the same stack with a layer of HfO₂, less this stack's.", "check_against_measurements": "This method missed its check: for six elements, differences between mean shifts were 0.32 V off, where 0.25 was allowed and predicting no change gives 0.44. That supports a large change's direction, and not its size. The other quantities are unchecked. No measured shift was compared for Ge. No measured shift was compared for Pa.", "limits": "There is no silicon channel, gate metal or fixed charge, and the layer was put at the interface by hand. The potentials have no explicit long-range electrostatics. PET-MAD's energies favour large dipoles more than r²SCAN's do, so it probably exaggerates differences between layers. The slab's free faces can set its gap. The melt's height is fixed by an assumed volume for each oxide, which the added thickness mostly repeats.", "note": "This is one small glass. Its step scatters from glass to glass by 0.6 to 1.2 V, depending on the layer, so only the mean of many is a prediction. A state's shares are as the DFT code divides it among the atoms, and another division would give other shares.", "zero_of_the_shifts": "The blank only adds HfO₂ to HfO₂, which should shift nothing, yet its vacuum step lies 0.26 ± 0.05 V from that of the stack with no layer, for an unknown cause. So the zero of these shifts is unsure by about that much, and those from the blank were mostly more negative than the measured ones. This layer's mean shift is negative from the blank and positive from the stack with no layer, so the calculation doesn't show which way it moves a threshold.", "threshold_shift_of_all_cells_V": {"mean": -0.126, "standard_error": 0.066, "cells": 125, "mean_from_the_stack_with_no_layer": 0.135}, "r2SCAN": {"vacuum_step_hafnia_less_silica_eV": -1.442, "slab_gap_eV": 2.849, "highest_filled_state_shares": {"O": 0.95, "Si": 0.0, "Hf": 0.03, "Ge": 0.02, "Pa": 0.01}, "lowest_empty_state_shares": {"O": 0.1, "Si": 0.0, "Hf": 0.01, "Ge": 0.0, "Pa": 0.89}, "threshold_shift_V": 0.474, "largest_force_left_eV_per_angstrom": 0.088, "dopants": {"Ge": {"effective_coordination_number": 4.14, "oxygen_bond_angstrom": 1.78, "share_of_its_oxygens_on_Si": 0.05, "share_of_its_oxygens_on_Hf": 0.75}, "Pa": {"effective_coordination_number": 4.69, "oxygen_bond_angstrom": 2.126, "share_of_its_oxygens_on_Si": 0.0, "share_of_its_oxygens_on_Hf": 0.78}}, "Si_O_Si_bridges": 45, "oxygens_on_one_Si": 6, "O_O_bonds": 0}, "structure_from_the_learned_potentials": {"cell_angstrom": [10.5, 10.5, 29.0], "elements": "O O O Si O O Si O O Si Si Si O O Si Si O Si O Si O Si Si Si O O Si O Si O O O Si Si O O Si O O Si O O Si O O O O O O O O O O Si O Si Si O O Si O O O O O O O O Si O O O O Hf Hf O O O O O O O O Hf Hf O O Hf O O O Hf O O O O Hf Hf O O O O Hf O Hf O O O Hf O Hf Hf O O O O O Hf Hf Hf O O O Hf Hf O O Hf O Hf O O O Hf O Hf O O O O Hf O Hf O Ge O Ge O Ge O Ge O O O O O O O Pa O O O Ge O O Ge O Pa O", "tags": "0110111100111100010000100000110111010111101111010000110011100111100010102121122122212112121111111122221112222122121112211221221112222211211222111111111111111111111111111", "positions_angstrom": [[9.99, 1.163, 5.212], [6.782, 1.103, 10.764], [4.709, 8.38, 13.41], [6.334, 0.602, 7.002], [10.213, 8.16, 9.152], [7.956, 5.023, 12.173], [7.208, 3.651, 11.554], [0.427, 9.27, 11.291], [8.33, 4.993, 7.704], [7.31, 4.896, 8.968], [0.063, 1.712, 9.121], [4.264, 8.591, 9.721], [8.327, 9.483, 10.427], [0.524, 2.798, 10.216], [10.016, 8.405, 7.592], [2.273, 7.023, 6.822], [2.165, 5.665, 5.924], [7.776, 6.471, 11.43], [5.89, 4.426, 8.288], [10.462, 2.546, 6.001], [2.137, 4.033, 7.993], [7.879, 7.685, 5.778], [4.196, 3.485, 10.81], [8.198, 4.75, 6.087], [9.816, 9.944, 7.091], [5.176, 10.099, 6.45], [4.969, 8.501, 6.672], [7.59, 0.715, 5.983], [5.186, 0.873, 10.925], [7.306, 6.232, 9.874], [8.616, 7.689, 7.216], [4.43, 2.046, 10.072], [1.272, 3.814, 11.231], [9.649, 8.564, 10.606], [2.608, 6.528, 8.347], [7.689, 3.688, 9.996], [9.007, 10.452, 5.766], [2.796, 3.343, 11.645], [3.91, 4.713, 9.809], [7.79, 0.349, 9.745], [2.365, 0.329, 11.773], [3.49, 7.952, 6.227], [4.996, 7.23, 12.366], [9.169, 7.279, 11.463], [9.058, 1.28, 9.48], [4.702, 1.071, 12.463], [8.546, 9.016, 5.015], [7.881, 2.615, 12.563], [6.987, 0.029, 8.367], [0.841, 7.789, 6.871], [8.214, 6.169, 5.244], [1.482, 3.083, 5.64], [4.424, 7.421, 10.842], [3.203, 0.825, 13.091], [6.249, 7.796, 5.934], [5.566, 3.624, 6.889], [2.509, 5.139, 9.134], [6.61, 7.207, 12.217], [1.085, 0.472, 9.361], [2.477, 4.132, 6.408], [10.492, 2.224, 7.584], [7.096, 1.894, 15.88], [4.987, 9.911, 10.307], [2.685, 9.027, 9.737], [5.588, 3.772, 11.619], [5.664, 2.043, 7.202], [4.088, 3.887, 6.261], [4.992, 8.235, 8.26], [1.675, 10.025, 10.548], [6.736, 4.058, 5.841], [1.424, 5.176, 10.332], [9.41, 3.754, 5.657], [3.566, 0.48, 21.971], [2.557, 0.866, 15.897], [2.153, 5.736, 22.456], [9.988, 5.677, 20.143], [8.062, 8.141, 18.041], [8.774, 2.238, 23.936], [8.776, 9.234, 23.937], [10.138, 2.086, 20.35], [1.038, 0.487, 22.171], [6.289, 3.988, 22.171], [0.716, 9.237, 23.983], [0.805, 1.861, 18.646], [10.07, 0.486, 23.563], [9.006, 3.924, 15.442], [2.413, 5.666, 20.373], [2.154, 9.236, 22.457], [5.796, 9.25, 16.575], [8.775, 5.738, 23.938], [0.209, 7.801, 19.184], [9.153, 3.803, 19.83], [2.519, 1.905, 14.088], [9.826, 1.562, 14.262], [7.531, 5.84, 20.27], [2.564, 9.191, 20.342], [3.848, 7.538, 19.814], [9.396, 3.32, 13.591], [8.817, 7.481, 21.979], [3.524, 9.234, 23.929], [8.818, 0.482, 21.98], [0.716, 2.237, 23.984], [1.285, 9.142, 17.985], [0.604, 0.557, 16.633], [1.057, 5.866, 18.797], [6.29, 0.489, 22.171], [3.564, 3.984, 21.973], [1.036, 3.986, 22.168], [4.817, 7.486, 23.558], [7.883, 9.218, 20.38], [7.406, 9.237, 22.464], [2.152, 2.237, 22.456], [10.378, 10.411, 19.008], [5.964, 2.237, 23.985], [2.538, 7.422, 18.356], [7.58, 2.357, 20.265], [7.186, 0.218, 18.299], [4.817, 0.485, 23.557], [10.07, 3.986, 23.562], [3.628, 0.459, 19.892], [4.823, 2.064, 19.452], [1.039, 7.486, 22.17], [6.291, 7.488, 22.173], [3.76, 4.012, 19.806], [4.817, 3.986, 23.557], [5.964, 5.736, 23.985], [4.97, 9.42, 19.363], [8.683, 0.629, 19.842], [2.381, 0.499, 18.369], [7.404, 2.238, 22.463], [3.522, 2.234, 23.927], [3.524, 5.738, 23.928], [0.717, 5.735, 23.983], [10.07, 7.486, 23.562], [4.381, 1.395, 16.701], [8.939, 7.467, 19.906], [3.566, 7.482, 21.972], [8.28, 6.626, 15.745], [1.839, 2.661, 16.747], [8.815, 3.985, 21.98], [7.405, 5.737, 22.465], [5.964, 9.239, 23.984], [4.343, 8.732, 15.365], [8.343, 9.538, 15.509], [6.293, 5.634, 19.01], [10.499, 5.769, 17.093], [2.761, 4.077, 16.414], [5.459, 4.212, 18.384], [3.928, 5.492, 14.658], [2.748, 9.347, 16.482], [8.954, 5.218, 16.588], [0.425, 3.851, 18.801], [2.832, 4.692, 18.08], [3.351, 10.226, 14.297], [2.221, 5.132, 15.097], [4.344, 6.814, 15.68], [2.403, 2.295, 20.231], [9.112, 2.074, 18.023], [6.028, 2.142, 17.596], [4.409, 4.038, 15.649], [0.054, 8.437, 16.593], [0.385, 4.013, 12.537], [8.878, 8.144, 16.386], [5.703, 7.267, 18.542], [7.955, 4.785, 18.033], [6.374, 9.035, 18.203], [4.886, 5.698, 20.224], [9.043, 0.972, 16.101], [4.369, 5.812, 12.996]]}, "structure_after_r2SCAN": {"cell_angstrom": [10.5, 10.5, 29.0], "elements": "O O O Si O O Si O O Si Si Si O O Si Si O Si O Si O Si Si Si O O Si O Si O O O Si Si O O Si O O Si O O Si O O O O O O O O O O Si O Si Si O O Si O O O O O O O O Si O O O O Hf Hf O O O O O O O O Hf Hf O O Hf O O O Hf O O O O Hf Hf O O O O Hf O Hf O O O Hf O Hf Hf O O O O O Hf Hf Hf O O O Hf Hf O O Hf O Hf O O O Hf O Hf O O O O Hf O Hf O Ge O Ge O Ge O Ge O O O O O O O Pa O O O Ge O O Ge O Pa O", "tags": "0110111100111100010000100000110111010111101111010000110011100111100010102121122122212112121111111122221112222122121112211221221112222211211222111111111111111111111111111", "positions_angstrom": [[9.99, 1.163, 5.212], [6.756, 1.114, 10.74], [4.578, 8.365, 13.311], [6.334, 0.602, 7.002], [10.188, 8.153, 9.155], [7.946, 4.997, 12.149], [7.182, 3.612, 11.506], [0.411, 9.277, 11.278], [8.33, 4.993, 7.704], [7.31, 4.896, 8.968], [0.052, 1.711, 9.116], [4.249, 8.587, 9.704], [8.306, 9.485, 10.434], [0.509, 2.793, 10.219], [10.016, 8.405, 7.592], [2.273, 7.023, 6.822], [2.165, 5.665, 5.924], [7.748, 6.471, 11.435], [5.89, 4.426, 8.288], [10.462, 2.546, 6.001], [2.137, 4.033, 7.993], [7.879, 7.685, 5.778], [4.182, 3.474, 10.768], [8.198, 4.75, 6.087], [9.816, 9.944, 7.091], [5.176, 10.099, 6.45], [4.969, 8.501, 6.672], [7.59, 0.715, 5.983], [5.161, 0.874, 10.893], [7.296, 6.225, 9.881], [8.616, 7.689, 7.216], [4.412, 2.039, 10.023], [1.27, 3.836, 11.195], [9.627, 8.564, 10.609], [2.608, 6.528, 8.347], [7.7, 3.678, 9.97], [9.007, 10.452, 5.766], [2.784, 3.339, 11.601], [3.914, 4.714, 9.784], [7.781, 0.351, 9.744], [2.337, 0.375, 11.702], [3.49, 7.952, 6.227], [4.943, 7.202, 12.312], [9.138, 7.286, 11.48], [9.049, 1.279, 9.486], [4.669, 1.102, 12.424], [8.546, 9.016, 5.015], [7.878, 2.594, 12.504], [6.987, 0.029, 8.367], [0.841, 7.789, 6.871], [8.214, 6.169, 5.244], [1.482, 3.083, 5.64], [4.429, 7.384, 10.775], [3.156, 0.882, 13.021], [6.249, 7.796, 5.934], [5.566, 3.624, 6.889], [2.513, 5.141, 9.119], [6.565, 7.163, 12.236], [1.065, 0.461, 9.321], [2.477, 4.132, 6.408], [10.492, 2.224, 7.584], [6.964, 2.013, 15.8], [4.968, 9.901, 10.308], [2.669, 9.018, 9.726], [5.574, 3.76, 11.577], [5.664, 2.043, 7.202], [4.088, 3.887, 6.261], [4.992, 8.235, 8.26], [1.653, 10.026, 10.513], [6.736, 4.058, 5.841], [1.416, 5.19, 10.295], [9.41, 3.754, 5.657], [3.339, 0.58, 21.773], [2.43, 0.907, 15.8], [1.927, 5.837, 22.258], [9.774, 5.773, 19.962], [7.87, 8.222, 17.854], [8.548, 2.338, 23.738], [8.55, 9.334, 23.739], [9.905, 2.197, 20.178], [0.812, 0.587, 21.973], [6.063, 4.088, 21.973], [0.49, 9.338, 23.785], [0.598, 1.96, 18.495], [9.844, 0.586, 23.365], [8.846, 4.017, 15.297], [2.196, 5.753, 20.187], [1.928, 9.337, 22.259], [5.623, 9.263, 16.416], [8.549, 5.838, 23.74], [0.0, 7.892, 19.023], [8.935, 3.915, 19.651], [2.468, 1.969, 14.002], [9.832, 1.76, 14.136], [7.318, 5.921, 20.085], [2.342, 9.294, 20.138], [3.628, 7.636, 19.627], [9.341, 3.507, 13.454], [8.591, 7.581, 21.781], [3.298, 9.335, 23.731], [8.592, 0.582, 21.782], [0.489, 2.338, 23.786], [1.064, 9.222, 17.817], [0.416, 0.611, 16.451], [0.841, 5.954, 18.619], [6.064, 0.589, 21.973], [3.338, 4.084, 21.775], [0.81, 4.087, 21.97], [4.591, 7.587, 23.36], [7.646, 9.308, 20.173], [7.179, 9.338, 22.266], [1.926, 2.338, 22.258], [10.183, 10.504, 18.864], [5.737, 2.337, 23.786], [2.328, 7.489, 18.178], [7.35, 2.463, 20.03], [6.955, 0.311, 18.141], [4.591, 0.586, 23.359], [9.844, 4.086, 23.364], [3.419, 0.551, 19.693], [4.602, 2.171, 19.274], [0.813, 7.586, 21.972], [6.064, 7.588, 21.975], [3.556, 4.107, 19.63], [4.591, 4.087, 23.359], [5.738, 5.836, 23.787], [4.752, 9.517, 19.187], [8.477, 0.721, 19.641], [2.173, 0.583, 18.176], [7.178, 2.338, 22.265], [3.296, 2.335, 23.729], [3.298, 5.838, 23.73], [0.491, 5.836, 23.785], [9.843, 7.586, 23.364], [4.234, 1.43, 16.632], [8.727, 7.553, 19.716], [3.34, 7.583, 21.774], [8.066, 6.724, 15.546], [1.651, 2.709, 16.607], [8.588, 4.085, 21.782], [7.178, 5.838, 22.267], [5.738, 9.339, 23.786], [4.162, 8.723, 15.256], [8.166, 9.678, 15.38], [6.069, 5.74, 18.844], [10.278, 5.891, 16.918], [2.562, 4.126, 16.263], [5.252, 4.311, 18.225], [3.805, 5.493, 14.547], [2.57, 9.384, 16.353], [8.74, 5.33, 16.417], [0.182, 3.945, 18.595], [2.623, 4.762, 17.916], [3.249, 10.264, 14.203], [2.071, 5.195, 14.942], [4.229, 6.802, 15.578], [2.175, 2.379, 20.046], [8.931, 2.095, 17.824], [5.876, 2.266, 17.482], [4.229, 4.034, 15.546], [-0.147, 8.51, 16.417], [0.397, 4.134, 12.487], [8.676, 8.238, 16.191], [5.503, 7.373, 18.395], [7.736, 4.877, 17.844], [6.19, 9.125, 18.053], [4.668, 5.802, 20.055], [8.93, 1.11, 15.865], [4.302, 5.78, 12.9]]}, "run_times": ["melt and quench of 2 cells with the learned potential PET-MAD, 64 runs (169 atoms): 3,075 to 6,263 s each on 4 vCPUs (AMD EPYC, Intel Xeon).", "r²SCAN relaxation, 128 runs (169 atoms): 196 to 2,552 s each on 16 vCPUs (AMD EPYC, Intel Xeon).", "HSE06 single point, 4 runs (169 atoms): 433 to 587 s each on 16 vCPUs (AMD EPYC)."]}